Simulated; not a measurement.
{"formula": "Li2ScCl5", "space_group": "Cmcm", "property": "spin–orbit splittings at the band edges", "method": {"name": "r²SCAN with spin–orbit coupling", "program": "dft", "known_error": "In our tests on 11 semiconductors with no atom heavier than tellurium, r²SCAN's split-off energies were typically 5% under the measured ones (in Carrier and Wei, arXiv:cond-mat/0403409), while its gaps are usually too narrow, and its spin splittings have had only one test against measurement (Sakano et al., arXiv:1205.3005)."}, "notes": ["The bands, and so the gap, were made self-consistent with spin–orbit coupling, with no atom moved.", "The crystal has an inversion, which with time reversal keeps every level twofold, so no band's spins are split.", "Coordinates of k are in the reciprocal axes of the conventional cell.", "The remaining notes are on the crystal's structure and ground state.", "The gap of a halide in r²SCAN is typically 25 to 35% too narrow, by our tests."], "structure": {"cell": {"a": 4.955, "b": 12.298, "c": 12.455}, "sites": [["Li", "8f", 0, 0.1439, 0.0497], ["Sc", "4c", 0, 0.8041, 0.25], ["Cl", "4c", 0, 0.2682, 0.25], ["Cl", "8f", 0, 0.05, 0.6196], ["Cl", "8f", 0, 0.3217, 0.5882]], "relaxed_in": "r²SCAN", "starting_structure": "a calculated one from the Alexandria database"}, "values": {"r²SCAN_gap_without_the_coupling_eV": 3.75, "r²SCAN_gap_with_the_coupling_eV": 3.75, "valence_top_at": "Γ", "conduction_bottom_at": "zone-boundary point k = (0, 1, 0)", "valence_spin_splitting_meV": 0, "valence_spin_splitting_coefficient_α_eV_Å": 0, "conduction_spin_splitting_meV": 0, "conduction_spin_splitting_coefficient_α_eV_Å": 0}, "ground_state": {"method": "r²SCAN", "program": "dft", "energy_above_hull_meV_per_atom": 56, "magnetic_order": "none"}, "notes_on_the_results": {"notes": ["Without the coupling, neither edge is a threefold level that lies clear of the other bands, so no split-off energy is given."]}, "run_times": {"this_property": ["r²SCAN+SOC single point with band energies (16 atoms, 24 k-points, with a search for the band edges over many further k-points): 19 s on 16 vCPUs (Intel Xeon)."]}}